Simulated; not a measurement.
{"formula": "BaMgGe", "space_group": "P6_3/mmc", "property": "refractive index and optical absorption", "method": {"name": "r²SCAN by independent particles, moved to HSE06's gap, without excitons, local fields, phonons or spin–orbit coupling", "program": "dft", "known_error": "In our tests on 54 crystals with direct gaps over 1.2 eV, it missed the refractive index measured below the gap by 3% on average, while Abbe numbers were about a quarter too high, and absorption near the edge was often only half the measured."}, "caution": "Some of these results are doubtful; see the notes after them.", "structure": {"cell": {"a": 4.722, "c": 9.612}, "sites": [["Ba", "2a", 0, 0, 0], ["Mg", "2c", "1/3", "2/3", 0.25], ["Ge", "2d", "1/3", "2/3", 0.75]], "relaxed_in": "r²SCAN", "starting_structure": "a calculated one from the Alexandria database"}, "values": {"refractive_index_at_long_wavelengths": 4.28, "electronic_permittivity": 18.3, "refractive_index_at_589_nm": 3.22, "refractive_index_at_589_nm_by_polarisation": {"across c": 3.34, "along c": 3.03}, "birefringence_at_long_wavelengths": 0.05, "birefringence_at_589_nm": 0.309, "abbe_number": null, "onset_of_direct_absorption_at_1_per_μm_eV": 0.45, "onset_above_band_gap_eV": 0.2, "onset_of_direct_absorption_at_10_per_μm_eV": 0.99, "direct_absorption_at_589_nm_per_μm": 50, "efficiency_of_an_ideal_solar_cell_0.5_μm_thick_by_direct_absorption_percent": 3.0}, "ground_state": {"method": "r²SCAN", "program": "dft", "energy_above_hull_meV_per_atom": 89, "magnetic_order": "none"}, "notes_on_the_results": {"notes": ["Every transition is moved up by 0.02 eV, which makes the least direct gap 0.26 eV, as in HSE06. That is also its band gap, to within 0.02 eV.", "The transition across r²SCAN's least direct gap, at Γ, is allowed: its Kane energy 2|p|²/m is 1.01 eV, as a mean over polarisations (1.5 across c and 0.00 along c). That is summed over the 2 transitions within about 0.03 eV of the lowest. Another strong transition lies only 0.14 eV higher, and isn't counted.", "Some polarisation reaches 1 per μm at 0.41 eV, and at 0.80 eV all of them do, a spread of 0.38 eV. By axis, it is first reached at 0.80 eV across c and 0.41 eV along c.", "Up to 7 eV, the mean ε₂, smoothed by 0.1 eV, has peaks of 20 at 1.6 eV and 13 at 2.9 eV.", "Light of 589 nm lies above the direct gap, so the index there is the real part of a complex one, which we haven't tested and which can change fast with the wavelength. The mean index doesn't rise from 656 nm to 486, where it is 3.42 and 2.76, so it has no Abbe number.", "Sunlight (AM1.5G) offers 69.0 mA/cm² above the band gap of 0.25 eV, of which a film 500 nm thick on a mirror, with no reflection at its front, absorbs 66.0. With only the radiative loss of a perfect absorber with that gap, a film's efficiency would be 3.0%.", "Spin–orbit coupling, which is left out, narrows the least direct gap by 0.06 eV, and may move the onsets by as much.", "Spin–orbit coupling may invert these bands, which would make this spectrum's edge false.", "The onsets share the error of HSE06's gap. In our tests on 27 semiconductors to which it gave under 1 eV, HSE06 missed the measured gap by 0.2 eV on average.", "The remaining notes are on the crystal's structure and ground state.", "The crystal lies 89 meV per atom above another structure of this formula, a measured one (COD 9008328) in space group P4/nmm.", "In r²SCAN, a gap as narrow as this crystal's is often half the real one, or less."]}, "run_times": {"this_property": ["HSE06 single point with band energies, 3 runs (6 atoms, 108 k-points): from 10 s (bands at 3 k-points) to 12 s (bands at 2 k-points) on 16 vCPUs (AMD EPYC), summing to 32 s.", "r²SCAN single point with independent-particle optics (6 atoms, 256 k-points, 77 bands, k·p interpolation between the k-points): 27 s on 4 vCPUs (Intel Xeon).", "r²SCAN single point with independent-particle optics (6 atoms, 256 k-points, 1 k-point for the optics, 19 empty bands): 8 s on 4 vCPUs (Intel Xeon).", "Together these used 11 vCPU-minutes."]}}